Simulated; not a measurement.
{"material": "amorphous Hf₀.₆Sc₀.₄O₁.₅₄N₀.₁₇ on GaN", "family": "amorphous insulators on GaN and silicon carbide", "design": {"channel": "GaN", "host": "Hf", "guest": "Sc", "share": 0.4, "nitrogen": 0.1}, "what": "band alignment of amorphous Hf₀.₆Sc₀.₄O₁.₅₄N₀.₁₇ on GaN(0001)", "method": "The line-up is the mean of 10 stacks in r²SCAN, and the insulator's edges are the median of 6 vibrating cells in dielectric-dependent PBE0. All were quenched with the learned potential PET-MAD. The channel's edges are HSE06's, with spin–orbit coupling. The code is our DFT code, but for the channel's lattice and spin–orbit shift and the permittivity, which are VASP's. The interfaces are abrupt, with no interlayer. A stack has a gap if r²SCAN gives it over 0.3 eV at its one k-point. The others are averaged in, and the barriers are unsound if they are the majority. The optical permittivity is from r²SCAN in VASP.", "check_against_measurements": {"summary": "Barriers for holes were compared with 18 photoemission values from three groups, mostly of simple oxides on GaN. A change of insulator within one group's values was 0.63 eV off, against 1.03 eV for predicting no change, but among the metal oxides alone it was hardly better than predicting no change. Barriers for electrons failed the same check (1.6 eV off, no better than no change), and oxynitrides, the interface's own dipole and the other properties are unchecked.", "properties": {"barrier for holes": {"bar": "missed, with an error in a change of 0.63 eV, where 0.5 was allowed and predicting no change gives 1.03", "least_change_taken_as_resolved": "0.65 eV"}}, "failed": {"barrier for electrons": "an error in a change of 1.63 eV, against a bar of 0.50 and 1.60 for predicting no change"}}, "known_limit": "Against 12 measured cases on GaN and SiC, ten of this method's conduction edges were within about 0.8 eV, as often high as low. MgO's was about 3 eV too low, and that of an oxide of Al and Ti 1.5 eV too high. So a change in the barrier for electrons between insulators was no better than predicting none.", "caveats": ["By our own rule, a cell is partly crystallised if its cations' strongest Bragg peak is over half a perfect crystal's. Glassy ones have 0.15 to 0.4 of it, and some lie between.", "The hybrid's gaps of these glasses can miss those of real films by about 2 eV either way. Silica's is 9.9 eV against a measured 8.9 (Afanas'ev and Stesmans, 2000), and MgO's barriers on GaN are 2.3 eV for holes and 0.1 for electrons, against a measured 1.2 and 2.8 (Supardan and colleagues, 2019)."], "against_photoemission": "This very pair wasn't compared. In the check's HfO₂ on GaN, the barrier for holes is 0.31 eV above the median of 2 series of measurements (whose values span 1.3 eV). Nitrogen moves the valence edge, and this design may miss by another amount.", "percent_of_stacks_with_a_gap": 100.0, "channel_gap_ev": 3.154, "values": {"electron_barrier_ev": 1.497, "hole_barrier_ev": 0.43, "insulator_gap_ev": 5.082, "density_g_cm3": 7.203, "optical_permittivity": 4.436}, "standard_errors_of_sampling": {"electron_barrier_ev": 0.055, "hole_barrier_ev": 0.069, "insulator_gap_ev": 0.059, "density_g_cm3": 0.063, "optical_permittivity": 0.029}, "partly_crystallised_but_counted_with_the_rest": {"stacks": "2 of 10", "cells_of_the_glass": "1 of 6"}, "definitions": "The barrier for holes is the channel's valence edge less the insulator's, and that for electrons is the insulator's conduction edge less the channel's. By our own rule, the glass's valence edge passes over one filled level for every 20 anions, which in oxides usually puts it 0.2 to 0.7 eV under the highest, and with nitrogen can put it further. Its conduction edge passes over up to as many empty levels that are spread over fewer than ten atoms.", "run_times": ["r²SCAN and HSE06 on the channel's crystal in our DFT code (4 atoms): 11 s on 16 vCPUs (Intel Xeon).", "melt, quench and vibrations of the glass with PET-MAD, 6 runs (103 atoms): 2,194 to 2,253 s each on 4 vCPUs (AMD EPYC).", "r²SCAN relaxation of the glass in our DFT code, 6 runs (103 atoms): 205 to 877 s each on 16 vCPUs (AMD EPYC, Intel Xeon).", "levels of the glass in our DFT code, once with HSE06 and twice with dielectric-dependent PBE0, 6 runs (103 atoms): 494 to 737 s each on 16 vCPUs (AMD EPYC, Intel Xeon).", "melt and quench of the insulator on the channel with PET-MAD, 10 runs (285 atoms): 763 to 2,072 s each on 16 vCPUs (AMD EPYC, Intel Xeon).", "r²SCAN relaxation of the stack in our DFT code, 10 runs (375 atoms): 367 to 863 s each on 16 vCPUs (AMD EPYC, Intel Xeon)."]}